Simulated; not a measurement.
{"material": "amorphous Hf₀.₅La₀.₅O₁.₂₇N₀.₃₂ on In₂AsP", "family": "amorphous insulators on silicon, germanium and other cubic channels", "design": {"channel": "In2AsP", "host": "La", "guest": "Hf", "share": 0.5, "nitrogen": 0.2}, "what": "one cell of amorphous Hf₀.₅La₀.₅O₁.₂₇N₀.₃₂", "formula": "Hf19La19N13O47", "method": "Quenched from the melt with the learned potential PET-MAD, which also gave the vibrations, and relaxed with its cell in r²SCAN (our DFT code). The gap with vibrations is from one snapshot, so its difference from the gap at rest is noisy. A gap is at Γ. It passes over one filled level for every 20 anions, and up to as many empty ones that are spread over fewer than ten atoms. The optical permittivity is from r²SCAN in VASP.", "check_against_measurements": {"summary": "This method failed its check, against internal photoemission from one group on 12 channels and photoemission from seven groups on silicon. Between channels, a change in the insulator's conduction edge over the channel's valence edge was 0.68 eV off (root mean square), where 0.5 was allowed and predicting no change gives 0.70. A change of insulator was 0.69 eV off for electrons, against 0.64, and 0.87 for holes, against 0.92. Without silica, both were about twice as far off as predicting no change. Against internal photoemission, the conduction edges of insulators other than silica lay 0.5 eV too low on silicon, on average, and 0.5 eV too high on germanium. Barriers for holes were 0.7 eV too high on average, and Al₂O₃'s and HfO₂'s on silicon 0.9 to 2.3 eV too high. Nine of the alloy channels weren't compared, SiGe among them. The channel's gap, which the barrier for electrons subtracts, is unchecked, as are the density, the permittivity and the bonds.", "properties": {}}, "caveats": ["By our own rule, a cell is partly crystallised if its cations' strongest Bragg peak is over half a perfect crystal's. Glassy ones have 0.15 to 0.4 of it, and some lie between.", "The hybrid's gaps of these glasses can miss those of real films by about 2 eV either way. Silica's is 9.9 eV against a measured 8.9 (Afanas'ev and Stesmans, 2000)."], "quench_ps": 14.4, "partly_crystallised": false, "density_g_cm3": 7.58, "optical_permittivity_zz": 4.679, "gap_ev": {"r2scan": 3.474, "hse06": 4.326, "dielectric_dependent_pbe0": 4.775, "dielectric_dependent_pbe0_with_vibrations": 4.608}, "cations": {"Hf": {"anions_around": 5.526, "median_bond_angstrom": 2.108}, "La": {"anions_around": 7.053, "median_bond_angstrom": 2.524}}, "largest_force_left_ev_angstrom": 0.058, "structure_from_learned_potential": {"lattice_angstrom": [[11.497, 0.0, 0.0], [0.0, 11.497, 0.0], [0.0, 0.0, 11.497]], "sites_fractional": [["O", 0.0672, 0.9401, 0.0678], ["O", 0.6652, 0.0607, 0.905], ["O", 0.2952, 0.4869, 0.7945], ["N", 0.2247, 0.1241, 0.3484], ["Hf", 0.2165, 0.207, 0.521], ["La", 0.6256, 0.27, 0.8494], ["O", 0.6752, 0.8159, 0.8066], ["Hf", 0.497, 0.7463, 0.0706], ["La", 0.2683, 0.5622, 0.1136], ["O", 0.4324, 0.1236, 0.1225], ["O", 0.5906, 0.628, 0.4277], ["Hf", 0.8342, 0.0488, 0.8498], ["O", 0.8762, 0.7546, 0.1921], ["O", 0.3167, 0.5845, 0.3836], ["O", 0.1632, 0.8319, 0.7565], ["Hf", 0.6786, 0.6344, 0.804], ["La", 0.6384, 0.0458, 0.1126], ["O", 0.8324, 0.9913, 0.0361], ["Hf", 0.9431, 0.7762, 0.4186], ["La", 0.1085, 0.521, 0.4483], ["N", 0.4637, 0.6583, 0.2203], ["O", 0.7885, 0.0665, 0.2572], ["La", 0.2824, 0.0114, 0.0329], ["N", 0.2704, 0.8028, 0.1693], ["La", 0.2204, 0.2987, 0.8661], ["Hf", 0.3448, 0.7512, 0.3281], ["La", 0.8689, 0.7898, 0.9842], ["O", 0.0121, 0.4594, 0.7937], ["Hf", 0.941, 0.0327, 0.1681], ["O", 0.7769, 0.2549, 0.4509], ["O", 0.9274, 0.9103, 0.8299], ["La", 0.8184, 0.0401, 0.473], ["O", 0.2781, 0.67, 0.6125], ["Hf", 0.9469, 0.5851, 0.2157], ["Hf", 0.0959, 0.8042, 0.1742], ["La", 0.5873, 0.2229, 0.5641], ["La", 0.9251, 0.2717, 0.659], ["N", 0.639, 0.48, 0.8996], ["Hf", 0.5568, 0.9416, 0.8249], ["N", 0.6149, 0.4452, 0.2098], ["O", 0.0342, 0.1373, 0.5031], ["La", 0.3816, 0.4833, 0.6011], ["La", 0.4388, 0.0591, 0.3584], ["Hf", 0.9986, 0.5144, 0.9593], ["La", 0.3339, 0.7333, 0.8026], ["O", 0.5182, 0.1056, 0.7479], ["O", 0.4529, 0.8859, 0.9518], ["O", 0.2735, 0.0644, 0.828], ["O", 0.0486, 0.4506, 0.2665], ["O", 0.0665, 0.683, 0.3112], ["O", 0.9703, 0.1987, 0.1865], ["N", 0.7591, 0.614, 0.6517], ["N", 0.0216, 0.6801, 0.5627], ["O", 0.616, 0.0231, 0.4942], ["O", 0.5102, 0.6186, 0.745], ["La", 0.7727, 0.277, 0.2553], ["Hf", 0.9303, 0.5847, 0.6855], ["O", 0.1508, 0.2236, 0.6884], ["O", 0.8711, 0.6254, 0.8633], ["La", 0.0822, 0.0209, 0.7414], ["O", 0.5265, 0.4087, 0.4698], ["N", 0.3976, 0.6259, 0.9764], ["N", 0.0517, 0.6558, 0.0615], ["O", 0.3705, 0.3971, 0.2229], ["La", 0.7295, 0.4833, 0.5013], ["O", 0.6542, 0.2587, 0.0627], ["O", 0.4265, 0.346, 0.98], ["O", 0.7789, 0.8315, 0.439], ["O", 0.7311, 0.3249, 0.6838], ["O", 0.9508, 0.1717, 0.8487], ["O", 0.8513, 0.602, 0.363], ["O", 0.1985, 0.1856, 0.0356], ["O", 0.572, 0.2017, 0.2835], ["N", 0.3866, 0.158, 0.5411], ["O", 0.0037, 0.9026, 0.5346], ["O", 0.5624, 0.8802, 0.1793], ["Hf", 0.1594, 0.7918, 0.588], ["Hf", 0.1184, 0.9979, 0.4177], ["O", 0.9348, 0.4547, 0.5667], ["N", 0.0046, 0.9236, 0.3003], ["O", 0.2116, 0.8379, 0.4213], ["N", 0.6663, 0.6869, 0.0464], ["Hf", 0.4541, 0.485, 0.8738], ["O", 0.1362, 0.4241, 0.0152], ["Hf", 0.3675, 0.0423, 0.6782], ["Hf", 0.4954, 0.2927, 0.1431], ["La", 0.157, 0.2737, 0.205], ["Hf", 0.4849, 0.5086, 0.321], ["N", 0.4483, 0.8847, 0.6937], ["O", 0.483, 0.3625, 0.7336], ["O", 0.461, 0.8522, 0.4044], ["O", 0.2302, 0.3749, 0.4995], ["Hf", 0.6899, 0.5128, 0.0618], ["O", 0.8117, 0.0818, 0.6784], ["O", 0.8675, 0.4832, 0.0821], ["La", 0.6783, 0.7392, 0.2768], ["La", 0.5886, 0.8125, 0.5537], ["O", 0.2142, 0.994, 0.5854]]}, "structure_after_r2scan": {"lattice_angstrom": [[11.384, -0.005, 0.308], [-0.005, 11.576, 0.486], [0.308, 0.486, 11.608]], "sites_fractional": [["O", 0.0744, 0.956, 0.0802], ["O", 0.6543, 0.0723, 0.9142], ["O", 0.2976, 0.5358, 0.7911], ["N", 0.2177, 0.1434, 0.3545], ["Hf", 0.2222, 0.2132, 0.5264], ["La", 0.599, 0.2757, 0.8477], ["O", 0.6788, 0.8229, 0.825], ["Hf", 0.5216, 0.7371, 0.0559], ["La", 0.2641, 0.572, 0.1192], ["O", 0.43, 0.1271, 0.1347], ["O", 0.5633, 0.6209, 0.4483], ["Hf", 0.828, 0.0573, 0.8567], ["O", 0.866, 0.7406, 0.1971], ["O", 0.3085, 0.5845, 0.3814], ["O", 0.1409, 0.7906, 0.7457], ["Hf", 0.6918, 0.6426, 0.8077], ["La", 0.638, 0.0511, 0.1207], ["O", 0.8371, 0.014, 0.04], ["Hf", 0.9519, 0.7835, 0.4325], ["La", 0.1078, 0.5091, 0.4414], ["N", 0.4759, 0.6634, 0.2186], ["O", 0.7825, 0.0691, 0.2639], ["La", 0.2831, 0.0138, 0.0282], ["N", 0.2623, 0.7935, 0.1683], ["La", 0.2093, 0.3347, 0.8434], ["Hf", 0.3478, 0.7518, 0.3194], ["La", 0.8394, 0.791, 0.9973], ["O", 0.0377, 0.467, 0.8035], ["Hf", 0.938, 0.0416, 0.1739], ["O", 0.7832, 0.2317, 0.4576], ["O", 0.9155, 0.9167, 0.8425], ["La", 0.7997, 0.019, 0.4783], ["O", 0.336, 0.7163, 0.5897], ["Hf", 0.9397, 0.5749, 0.217], ["Hf", 0.0881, 0.805, 0.1753], ["La", 0.5797, 0.2157, 0.555], ["La", 0.899, 0.2556, 0.6334], ["N", 0.6416, 0.4768, 0.8827], ["Hf", 0.5644, 0.9524, 0.8238], ["N", 0.6033, 0.4392, 0.2009], ["O", 0.0467, 0.1328, 0.5359], ["La", 0.389, 0.5117, 0.5988], ["La", 0.4262, 0.0604, 0.3605], ["Hf", 0.0088, 0.5359, 0.96], ["La", 0.3273, 0.7577, 0.8154], ["O", 0.494, 0.1184, 0.7584], ["O", 0.4629, 0.8914, 0.9596], ["O", 0.2575, 0.976, 0.8388], ["O", 0.0684, 0.4558, 0.2567], ["O", 0.0417, 0.6789, 0.3164], ["O", 0.9724, 0.2041, 0.1882], ["N", 0.78, 0.6257, 0.6539], ["N", 0.0481, 0.6686, 0.553], ["O", 0.6069, 0.0105, 0.4953], ["O", 0.5265, 0.6372, 0.7394], ["La", 0.7674, 0.2842, 0.2669], ["Hf", 0.9482, 0.583, 0.6876], ["O", 0.2111, 0.1745, 0.7042], ["O", 0.8867, 0.6331, 0.8614], ["La", 0.0786, 0.995, 0.7388], ["O", 0.5238, 0.4011, 0.4666], ["N", 0.4044, 0.6356, 0.9768], ["N", 0.0537, 0.6653, 0.0654], ["O", 0.3642, 0.3976, 0.2321], ["La", 0.7206, 0.4943, 0.528], ["O", 0.6559, 0.2747, 0.0585], ["O", 0.4284, 0.3641, 0.9898], ["O", 0.7793, 0.8099, 0.4434], ["O", 0.7063, 0.3262, 0.6687], ["O", 0.9506, 0.1709, 0.8154], ["O", 0.8135, 0.5253, 0.3344], ["O", 0.207, 0.197, 0.0035], ["O", 0.5699, 0.2019, 0.2894], ["N", 0.3865, 0.1501, 0.5339], ["O", 0.002, 0.8979, 0.5435], ["O", 0.6376, 0.8547, 0.1272], ["Hf", 0.1793, 0.7875, 0.5795], ["Hf", 0.1175, 0.006, 0.4236], ["O", 0.9375, 0.4531, 0.5797], ["N", 0.9998, 0.9297, 0.3113], ["O", 0.2144, 0.8524, 0.4028], ["N", 0.6769, 0.6547, 0.0176], ["Hf", 0.4538, 0.5055, 0.8716], ["O", 0.1478, 0.4384, 0.0137], ["Hf", 0.3552, 0.0482, 0.6894], ["Hf", 0.4922, 0.2992, 0.1466], ["La", 0.1612, 0.2788, 0.178], ["Hf", 0.48, 0.4986, 0.3176], ["N", 0.456, 0.8986, 0.7044], ["O", 0.4495, 0.376, 0.7466], ["O", 0.4752, 0.8559, 0.3661], ["O", 0.2282, 0.3815, 0.5436], ["Hf", 0.6971, 0.4829, 0.0464], ["O", 0.7763, 0.0772, 0.6897], ["O", 0.8771, 0.4777, 0.0807], ["La", 0.6741, 0.7303, 0.2888], ["La", 0.5517, 0.8008, 0.5589], ["O", 0.2221, 0.9704, 0.5802]]}, "run_times": ["r²SCAN and HSE06 on the channel's crystal in our DFT code (8 atoms): 118 s on 16 vCPUs (AMD EPYC).", "melt, quench and vibrations of the glass with PET-MAD, 6 runs (98 atoms): 749 to 2,158 s each on 4 vCPUs (AMD EPYC, Intel Xeon).", "r²SCAN relaxation of the glass in our DFT code, 6 runs (98 atoms): 384 to 1,051 s each on 16 vCPUs (AMD EPYC, Intel Xeon).", "levels of the glass in our DFT code, once with HSE06 and twice with dielectric-dependent PBE0, 6 runs (98 atoms): 467 to 2,624 s each on 16 vCPUs (AMD EPYC, Intel Xeon).", "melt and quench of the insulator on the channel with PET-MAD, 10 runs (239 atoms): 798 to 1,563 s each on 16 vCPUs (AMD EPYC, Intel Xeon).", "r²SCAN relaxation of the stack in our DFT code, 10 runs (239 atoms): 393 to 799 s each on 16 vCPUs (AMD EPYC, Intel Xeon)."]}